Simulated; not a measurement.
{"formula": "La2Ag3Al5", "space_group": "P-4m2", "property": "optical response and colour of a metal", "method": {"name": "r²SCAN", "program": "dft", "known_error": "In our tests on 21 metals, its reflectance near 633 nm missed the measured one by 4 percentage points in the median, but by 19 to 28 in copper, TiN and AuAl₂, and in an earlier test by 38 in VN."}, "notes": ["The spectrum is that of independent particles, without local fields or spin–orbit coupling. The free electrons' damping isn't calculated, but taken as 0.1 eV. The transitions between bands are smeared by 0.1 eV, and their lifetimes, which would smooth peaks and dips, are left out.", "A reflectance is a flat surface's at normal incidence, and the colour is that of its mirror reflection in daylight. They and ε are means over polarisations. The film is free-standing and has that mean ε, and the sunlight is AM1.5G. The sphere is far smaller than the wavelength, and a value for a range is a mean over photon energy. The dip is the lowest clear local minimum from 390 to 750 nm, and its place is only rough.", "r²SCAN puts the filled d bands of Ag too high, so any transitions from them begin too low, in a true metal by some tenths of an eV. r²SCAN misplaces the f levels of La, so the transitions from or to them are unreliable.", "The lowest plasmon is taken as the first energy at which ε₁ rises through zero with an ε₂ under 2, or under 5 if that zero is sharp. The strongest peak of energy loss can lie far higher. Over 8 eV ε₁ often grazes zero, so the plasmon can be many eV wide, and another zero could have counted. Its energy hasn't been tested against measurement."], "values": {"unscreened_plasma_energy_of_free_electrons_eV": 3.71, "least_unscreened_plasma_energy_over_polarisations_eV": 2.98, "polarisation_of_plasmon_and_onset": "across c", "lowest_plasmon_eV": 12.15, "interband_onset_eV": null, "reflectance_percent": {"450 nm": 59, "550 nm": 66, "633 nm": 63, "650 nm": 62}, "permittivity_at_633_nm": {"ε1": -6.8, "ε2": 28}, "dip_in_reflectance": {"wavelength_nm": 750, "reflectance_percent": 58}, "interband_ε2": {"0.5 eV": 82, "0.75 eV": 54, "1 eV": 39, "1.25 eV": 33, "1.5 eV": 23, "2 eV": 26, "3 eV": 11, "5 eV": 5.9}, "plasmonic_quality_−ε1/ε2_at_633_nm": 0.24, "colour_CIELAB": {"L*": 84, "a*": -3, "b*": 4, "C*": 5}, "sunlight_absorbed_by_an_opaque_piece_percent": 36, "daylight_through_a_10_nm_film_percent": 19, "width_of_hyperbolic_range_eV": 0.0, "absorption_of_a_small_sphere_in_water_um2_per_um3": {"400 to 700 nm": 16, "700 to 1350 nm": 4.9}, "mean_interband_ε2_from_800_to_2500_nm": 43}, "structure": {"cell": {"a": 4.378, "c": 11.248}, "sites": [["La", "2g", 0, 0.5, 0.2615], ["Ag", "1a", 0, 0, 0], ["Ag", "2g", 0, 0.5, 0.8595], ["Al", "1b", 0.5, 0.5, 0], ["Al", "1c", 0.5, 0.5, 0.5], ["Al", "1d", 0, 0, 0.5], ["Al", "2g", 0, 0.5, 0.6352]], "relaxed_in": "r²SCAN", "starting_structure": "a calculated one from the Alexandria database"}, "ground_state": {"method": "r²SCAN", "program": "dft", "energy_above_hull_meV_per_atom": 87, "magnetic_order": "none"}, "notes_on_the_results": {"notes": ["The free electrons' plasma energy is 3.71 eV (4.0 across c and 3.0 along c). The plasmon is given for light polarised across c, where the crystal conducts best. With the transitions between bands, the lowest plasmon lies at 12.15 eV, where that polarisation's ε₁ rises through zero and ε₂, with the free electrons' part, is 0.59.", "For light polarised across c, the ε₂ of the transitions between bands is already over 1 at 0.3 eV, the lowest energy that is looked at, so no onset is given. A clear window, in which it stays under 1 just above the plasmon, is looked for only where the plasmon lies under 5 eV.", "At 633 nm, depending on the polarisation, it reflects 65% across c and 61% along c, a contrast of 3 points by the unrounded values.", "The absorption of a small sphere of it in water has no strong, clear peak between 0.5 and 5 eV, but rises to 94 μm² per μm³ by 5 eV. The sphere's plasmon needs ε₁ near −3.5 and a small ε₂.", "From 1.66 eV to 1.86 eV, ε₁ is negative for one polarisation and positive for another. But to count as hyperbolic it has to be larger in size than ε₂ in both, and no such range is 0.05 eV wide. Within that stretch it comes nearest at 1.77 eV, where ε is −2.7 + 29i across c and 2.3 + 24i along c.", "The remaining notes are on the crystal's structure and ground state.", "Another structure of this formula, one from Alexandria in space group Ibam, lies 81 meV per atom below the crystal."]}, "run_times": {"this_property": ["r²SCAN single point with independent-particle optics (10 atoms, 294 k-points, 147-point k-mesh for the optics, 135 bands, k·p interpolation between the k-points): 1.9 min on 4 vCPUs (Intel Xeon)."]}}